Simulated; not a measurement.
{"formula": "Sr2Pd4CuSb3", "space_group": "P-4m2", "property": "pair of antisites", "of": {"defect": "Cu and Pd on each other's sites", "charge": 0}, "method": {"name": "r²SCAN supercell, relaxed in a fixed cell", "program": "dft", "known_error": "It wasn't checked against measurement; in our tests larger cells changed it by up to 0.52 eV, and may change it by more where the two atoms aren't neighbours or leave their sites."}, "notes": ["Two nearby atoms of unlike elements, from among Cu, Pd, Sb and Sr, were exchanged in a supercell of 50 atoms that repeats every 10.3 Å, and all atoms were relaxed in the fixed cell.", "An element's sites are numbered in the order in which the structure lists them.", "The values leave out spin–orbit coupling."], "structure": {"cell": {"a": 4.587, "c": 10.512}, "sites": [["Sr", "2g", 0, 0.5, 0.254], ["Pd", "1a", 0, 0, 0], ["Pd", "1b", 0.5, 0.5, 0], ["Pd", "2g", 0, 0.5, 0.6178], ["Cu", "1c", 0.5, 0.5, 0.5], ["Sb", "1d", 0, 0, 0.5], ["Sb", "2g", 0, 0.5, 0.8676]], "relaxed_in": "r²SCAN", "starting_structure": "a calculated one from the Alexandria database"}, "values": {"energy_to_exchange_two_nearby_atoms_eV": 0.29}, "ground_state": {"method": "r²SCAN", "program": "dft", "energy_above_hull_meV_per_atom": 14, "magnetic_order": "none"}, "notes_on_the_results": {"notes": ["The cheapest pair that stays exchanged is Cu–Pd3 (2.61 Å), whose exchange takes 0.29 eV.", "The mean distance to the atoms that were nearest to each site goes from 2.61 to 2.73 Å with Pd on Cu's site (1 Cu and 3 Pd, which end at 2.58 to 2.81 Å) and from 2.61 to 2.54 Å with Cu on Pd3's site (1 Pd, 1 Cu and 3 Sb).", "A learned potential (PET-OMat) gave DFT its first guesses, and found no other low minimum by pushing the atoms around this pair, leaving aside any in which it goes back. Also relaxed: Cu–Pd2 (5.26 Å), 0.14 eV higher; Cu–Pd1 (6.18 Å), 0.17 eV higher; Cu–Sb1 (3.24 Å), 0.93 eV higher; Cu–Sb2 (4.49 Å), 1.20 eV higher; Cu–Sr (5.74 Å) from a pushed guess, 2.63 eV higher; Pd2–Sr (5.78 Å) from its first guess, 2.89 eV higher; Cu–Sr (5.74 Å) from its first guess, 2.91 eV higher; Pd2–Sr (5.78 Å) from a pushed guess, 2.98 eV higher; Pd1–Sr (5.78 Å) from its first guess, 3.07 eV higher; Pd1–Sr (5.78 Å) from a pushed guess, 3.21 eV higher; Pd2–Sb2 (5.31 Å), 3.25 eV higher; Pd1–Sb2 (5.31 Å), 3.36 eV higher. Part of that comparison is only on the relaxation's coarser k-points. Pd1–Sr (3.52 Å), Pd2–Sb2 (2.68 Å), Cu–Sr (3.46 Å), Pd2–Sr (3.52 Å), Pd3–Sr (3.82 Å), Pd1–Sb2 (2.68 Å), Pd3–Sr (3.51 Å), Pd3–Sr (5.97 Å) and another Pd3–Sr (5.97 Å) don't count, since on relaxing one of the two atoms goes back to its own site. Further pairs were relaxed only with that potential, which puts Pd3–Sb2 (2.63 Å), Pd3–Sb1 (2.61 Å), Sb2–Sr (3.49 Å) and 3 more higher, though it can misrank them."]}, "run_times": {"this_property": ["The learned potential PET-OMat, relaxations of a supercell with an antisite pair, 2 runs (50 atoms): 68 s (18 defect positions) and 87 s (7 defect positions) on 16 vCPUs (AMD EPYC).", "r²SCAN relaxation in a fixed cell, 23 runs (50 atoms, 18 k-points): from 46 s (4 steps) to 5.3 min (19 steps) on 16 vCPUs, summing to 54 min.", "r²SCAN single point, 46 runs (50 atoms): from 59 s (18 k-points, spin-polarised) to 4.6 min (144 k-points) on 16 vCPUs, summing to 87 min.", "r²SCAN single point, 2 runs (10 atoms): 46 s (90 k-points) and 5.0 min (720 k-points) on 4 vCPUs (Intel Xeon).", "Together these used 39 vCPU-hours.", "Its runs, timed or not, include those on the perfect crystal."]}}